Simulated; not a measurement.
{"formula": "Mg4Zn3In", "space_group": "P4/mmm", "property": "Bader charges", "method": {"name": "r²SCAN, with Bader's analysis of the density", "program": "our DFT code", "known_error": "In our tests on over 100 crystals, our DFT code's and VASP's mean charges of an element differed by 0.01 e in the median, and by about 0.3 e at most, in perchlorates, where our DFT code's match a calculation with all the electrons."}, "notes": ["Sites are numbered by element in the order of the structure's list, and are given only where an element's atoms differ by 0.05 e or more.", "A Bader charge is not an oxidation state: in a salt it's usually smaller, and in an alloy it also counts how the atoms share the space.", "Our own script averages the atoms' charges, and gives any maximum of the density on a bond between two like atoms of a non-metal or metalloid to those atoms.", "Electrons between the atoms, as in an electride, count as an atom's unless the density has a maximum there."], "values": {"mean_charges_e": {"Mg": 1.53, "Zn": -1.48, "In": -1.67}, "charges_of_unlike_sites_e": {"Zn1": -1.66, "Zn2": -1.19, "Zn3": -1.59}, "mean_basin_volumes_Å3": {"Mg": 6.7, "Zn": 29.1, "In": 36.2}}, "structure": {"cell": {"a": 4.691, "c": 6.826}, "sites": [["Mg", "4i", 0, 0.5, 0.2342], ["Zn", "1a", 0, 0, 0], ["Zn", "1b", 0, 0, 0.5], ["Zn", "1c", 0.5, 0.5, 0], ["In", "1d", 0.5, 0.5, 0.5]], "relaxed_in": "r²SCAN", "starting_structure": "a calculated one from the Alexandria database"}, "ground_state": {"method": "r²SCAN", "program": "our DFT code", "energy_above_hull_meV_per_atom": 84, "magnetic_order": "none"}, "run_times": {"this_property": ["Our DFT code, r²SCAN single point with Bader charges (8 atoms, 576 k-points): 21 s on 4 vCPUs (AMD EPYC)."]}}